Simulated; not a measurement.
{"conductor": "WSi2 (C11b)", "space_group": "I4/mmm (139)", "shape": "a free-standing (001) film with both faces ending in Si that, as cut, lies 1.29 Å above the next layer, of W", "atoms_in_the_bare_cut's_repeat": "W3Si6", "nominal_thickness_nm_at_r²SCAN's_lattice": 1.17, "series": ["The (001) films of WSi2 (C11b) with both faces ending in Si that, as cut, lies 1.29 Å above the next layer, of W", "Conductors' bare films of about 1.15 nm in thickness"], "about": "The ballistic conductance counts the channels that are open along the current, with the atoms at rest. It's the most that this perfect periodic structure could pass, with ideal contacts, and isn't a resistivity: a real line conducts far less once it's longer than a mean free path, and roughness can scatter its surface's states most.", "method": "Plane-wave PAW DFT in VASP, in r²SCAN, PBEsol, RPBE and PBEsol+SOC, at 450 eV, with the datasets Si and W_sv, about 15 Å of vacuum and no dipole correction. The structure is r²SCAN's, and in PBEsol and RPBE it's scaled evenly to that method's own bulk volume, without being relaxed again. PBEsol+SOC adds spin–orbit coupling to PBEsol's converged potential, without further self-consistency. The self-consistent run, which gives the work function, has a Gaussian smearing of 0.06 eV, and k-points that span 60 Å or more. In its fixed potential we took the bands and their slopes at 387 k-points in r²SCAN, on a mesh that is 2 times as fine near the Fermi level. Our own script then continued each level linearly across its cell of that mesh, found the chemical potential at 300 K, and averaged the number of open channels over the electrons' energies. The bulk's values are calculated likewise, along the same direction. The nominal thickness is that of a layer that holds the conductor's atoms at the bulk's mean volume for an atom. The excess energy is at 0 K, over as much of the bulk crystal as its atoms make. 1 fΩ m² is 10⁻¹⁵ Ω m², and one quantum is 77.5 µS.", "structure_found_by": "It's a flat cut through the crystal. It keeps r²SCAN's bulk lattice along its plane, in the shortest repeat. PBEsol relaxed all its atoms, both as cut and from a shaken start with no symmetry. The shaken one ended no lower, to within 5 meV, so r²SCAN then relaxed the other. Longer repeats and other packings weren't searched, so it needn't be the lowest form, and a real film might reconstruct or break up. r²SCAN's relaxation has 0.1 eV of smearing, and k-points that span 40 Å or more. With those it also tried a start with parallel moments and one with mixed signs. No moment of 0.1 μB stayed that lowers the cell by 3 meV, so the final runs start with no spin.", "tests": "Our sums gave free electrons' exact conductance within 1% in one, two and three dimensions, but they can miscount at a node or a small gap, usually upwards, unless the mesh there is very fine. Several metals' bulk conductances are within about 1% of those that a second code, our DFT code, gave by another method, and CoSi's and CuAl2's within 3%. A finer mesh moved most tested bulks' by at most about 1%. In seven films, of Cu, Ru, Mo, NiAl, MoP, CoSi and NbAs, a cutoff of 600 eV, 5 Å more vacuum, denser k-points or a finer mesh for the bands moved r²SCAN's conductance by at most 1.1%, its excess energy by 0.4% and its work function by 0.03 eV (0.7%). ", "lab_check": "The conductance hasn't been checked against measurements. The work functions missed our check, on 24 clean faces of ten elements, in films of 1.5 nm or more, against Derry, Kern and Worth's recommended values (as arXiv:1902.07811 quotes them). On average r²SCAN's were 0.28 eV (5.9%) off, PBEsol's 0.20 eV (4.2%) and RPBE's 0.41 eV (8.7%), mostly too low, where our mark was 5%. Their changes between faces were 38 to 43% off, against a mark of 35%, though about 89% had the right sign.", "results": {"r²SCAN": {"ballistic_conductance_along": {"[010]": {"in_quanta_of_2e2_over_h_per_nm_of_width": 4.83, "per_area_of_the_cross_section_per_fOhm_m2": 0.32, "the_bulk's_per_fOhm_m2": 0.129, "over_the_bulk's": 2.49, "quanta_with_the_chemical_potential_shifted_by_eV": {"-0.2": 7.01, "-0.1": 5.43, "+0.1": 5.17, "+0.2": 6.72}, "conductivity_over_the_bulk's_if_all_states_had_one_lifetime": 1.67}, "[110]": {"in_quanta_of_2e2_over_h_per_nm_of_width": 4.88, "per_area_of_the_cross_section_per_fOhm_m2": 0.323, "the_bulk's_per_fOhm_m2": 0.131, "over_the_bulk's": 2.46, "quanta_with_the_chemical_potential_shifted_by_eV": {"-0.2": 6.75, "-0.1": 5.25, "+0.1": 5.41, "+0.2": 6.98}, "conductivity_over_the_bulk's_if_all_states_had_one_lifetime": 1.67}}, "density_of_states_at_the_chemical_potential_per_eV_and_atom_of_the_conductor": 0.296, "the_bulk's_density_of_states": 0.0638, "work_function_eV": 4.6, "excess_energy_eV_per_atom": 0.384, "excess_energy_per_nominal_surface_J_m2": 2.68}, "PBEsol": {"lengths_scaled_by": 0.9988, "ballistic_conductance_along": {"[010]": {"in_quanta_of_2e2_over_h_per_nm_of_width": 6.15, "per_area_of_the_cross_section_per_fOhm_m2": 0.408, "the_bulk's_per_fOhm_m2": 0.136, "over_the_bulk's": 3.0, "quanta_with_the_chemical_potential_shifted_by_eV": {"-0.2": 7.75, "-0.1": 5.92, "+0.1": 8.06, "+0.2": 9.14}, "conductivity_over_the_bulk's_if_all_states_had_one_lifetime": 1.8}, "[110]": {"in_quanta_of_2e2_over_h_per_nm_of_width": 6.25, "per_area_of_the_cross_section_per_fOhm_m2": 0.414, "the_bulk's_per_fOhm_m2": 0.138, "over_the_bulk's": 3.01, "quanta_with_the_chemical_potential_shifted_by_eV": {"-0.2": 7.48, "-0.1": 5.67, "+0.1": 8.09, "+0.2": 8.99}, "conductivity_over_the_bulk's_if_all_states_had_one_lifetime": 1.8}}, "density_of_states_at_the_chemical_potential_per_eV_and_atom_of_the_conductor": 0.482, "the_bulk's_density_of_states": 0.073, "work_function_eV": 4.5, "excess_energy_eV_per_atom": 0.403, "excess_energy_per_nominal_surface_J_m2": 2.82}, "RPBE": {"lengths_scaled_by": 1.0097, "ballistic_conductance_along": {"[010]": {"in_quanta_of_2e2_over_h_per_nm_of_width": 5.99, "per_area_of_the_cross_section_per_fOhm_m2": 0.393, "the_bulk's_per_fOhm_m2": 0.131, "over_the_bulk's": 3.0, "quanta_with_the_chemical_potential_shifted_by_eV": {"-0.2": 7.57, "-0.1": 5.94, "+0.1": 7.56, "+0.2": 9.0}, "conductivity_over_the_bulk's_if_all_states_had_one_lifetime": 1.8}, "[110]": {"in_quanta_of_2e2_over_h_per_nm_of_width": 6.15, "per_area_of_the_cross_section_per_fOhm_m2": 0.403, "the_bulk's_per_fOhm_m2": 0.133, "over_the_bulk's": 3.03, "quanta_with_the_chemical_potential_shifted_by_eV": {"-0.2": 7.22, "-0.1": 5.71, "+0.1": 7.66, "+0.2": 8.83}, "conductivity_over_the_bulk's_if_all_states_had_one_lifetime": 1.8}}, "density_of_states_at_the_chemical_potential_per_eV_and_atom_of_the_conductor": 0.488, "the_bulk's_density_of_states": 0.0739, "work_function_eV": 4.42, "excess_energy_eV_per_atom": 0.344, "excess_energy_per_nominal_surface_J_m2": 2.36}, "PBEsol+SOC": {"lengths_scaled_by": 0.9988, "ballistic_conductance_along": {"[010]": {"in_quanta_of_2e2_over_h_per_nm_of_width": 5.74, "per_area_of_the_cross_section_per_fOhm_m2": 0.381, "the_bulk's_per_fOhm_m2": 0.131, "over_the_bulk's": 2.9, "quanta_with_the_chemical_potential_shifted_by_eV": {"-0.2": 6.79, "-0.1": 5.31, "+0.1": 7.52, "+0.2": 7.47}, "conductivity_over_the_bulk's_if_all_states_had_one_lifetime": 1.57}, "[110]": {"in_quanta_of_2e2_over_h_per_nm_of_width": 5.67, "per_area_of_the_cross_section_per_fOhm_m2": 0.376, "the_bulk's_per_fOhm_m2": 0.132, "over_the_bulk's": 2.85, "quanta_with_the_chemical_potential_shifted_by_eV": {"-0.2": 6.62, "-0.1": 5.11, "+0.1": 7.21, "+0.2": 7.27}, "conductivity_over_the_bulk's_if_all_states_had_one_lifetime": 1.57}}, "density_of_states_at_the_chemical_potential_per_eV_and_atom_of_the_conductor": 0.538, "the_bulk's_density_of_states": 0.073}}, "agreement_on_the_conductance_per_area": {"[010]": {"range_across_methods_as_percent_of_their_mean": 23, "it_is": "above the bulk's in every method"}, "[110]": {"range_across_methods_as_percent_of_their_mean": 24, "it_is": "above the bulk's in every method"}}, "inside_the_film": {"about": "In r²SCAN. The shares of the conductance along [010] weigh each state by its projections on the atoms' spheres, which favour d orbitals.", "layers": 9, "spacings_of_the_top_layers_in_the_bulk_and_here_A": [[1.288, 1.241], [1.288, 1.271], [1.324, 1.298]], "percent_of_the_conductance_by_layer_from_the_top": [["Si", 8.9], ["W", 28.9], ["Si", 0.9], ["Si", 2.0], ["W", 18.6], ["Si", 2.0], ["Si", 0.9], ["W", 28.9], ["Si", 8.9]]}, "structure_in_r²SCAN": {"repeat_A": [[3.2138, 0.0, 0.0], [0.0, 3.2138, 0.0]], "currents'_directions": {"[010]": [1.0, 0.0, 0.0], "[110]": [0.707, -0.707, 0.0]}, "atoms_A": [["Si", 0.0, 0.0, 7.587], ["W", 1.607, 1.607, 8.828], ["Si", 0.0, 0.0, 10.099], ["Si", 1.607, 1.607, 11.397], ["W", 0.0, 0.0, 12.7], ["Si", 1.607, 1.607, 14.003], ["Si", 0.0, 0.0, 15.301], ["W", 1.607, 1.607, 16.572], ["Si", 0.0, 0.0, 17.813]]}, "run_times": ["r²SCAN relaxation of a bulk crystal, in VASP, 2 runs (3 atoms): 59 to 133 s each on 16 vCPUs (AMD EPYC, Intel Xeon).", "r²SCAN bands of a bulk crystal, in VASP (3 atoms): 1,541 s on 32 vCPUs (Intel Xeon).", "PBEsol relaxation of a bulk crystal, in VASP, 2 runs (3 atoms): 16 to 63 s each on 16 vCPUs (AMD EPYC, Intel Xeon).", "PBEsol bands of a bulk crystal, in VASP (3 atoms): 377 s on 32 vCPUs (Intel Xeon).", "RPBE relaxation of a bulk crystal, in VASP, 2 runs (3 atoms): 25 to 100 s each on 16 vCPUs (AMD EPYC, Intel Xeon).", "RPBE bands of a bulk crystal, in VASP (3 atoms): 729 s on 32 vCPUs (AMD EPYC).", "PBEsol bands with spin–orbit coupling of a bulk crystal, in VASP (3 atoms): 2,118 s on 32 vCPUs (Intel Xeon).", "PBEsol relaxation of a film, in VASP, 2 runs (9 atoms): 71 to 246 s each on 16 vCPUs (AMD EPYC).", "r²SCAN relaxation of a film, in VASP (9 atoms): 280 s on 16 vCPUs (AMD EPYC).", "r²SCAN single point of a film, in VASP, 2 runs (9 atoms): 325 to 376 s each on 16 vCPUs (Intel Xeon).", "r²SCAN bands of a film, in VASP (9 atoms): 1,330 s on 16 vCPUs (AMD EPYC).", "r²SCAN single point of a bulk crystal, in VASP (3 atoms): 117 s on 16 vCPUs (AMD EPYC).", "PBEsol bands of a film, in VASP (9 atoms): 874 s on 16 vCPUs (AMD EPYC).", "PBEsol single point of a bulk crystal, in VASP (3 atoms): 54 s on 16 vCPUs (AMD EPYC).", "RPBE bands of a film, in VASP (9 atoms): 580 s on 16 vCPUs (Intel Xeon).", "RPBE single point of a bulk crystal, in VASP (3 atoms): 61 s on 16 vCPUs (Intel Xeon).", "PBEsol bands with spin–orbit coupling of a film, in VASP (9 atoms): 3,109 s on 16 vCPUs (AMD EPYC)."]}